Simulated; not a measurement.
{"formula": "KBr", "space_group": "Fm-3m", "property": "an insulator's optical gap, which is its quasiparticle gap less the exciton's binding", "method": {"name": "G₀W₀ with the Bethe–Salpeter equation, starting from the crystal as relaxed in r²SCAN+rVV10", "program": "dft", "as_run": ["Optical gap by G₀W₀ and the Bethe–Salpeter equation, in the DFT code, from r²SCAN's states on its structure from r²SCAN+rVV10. Spin–orbit coupling, phonons and the ions' screening are left out."], "by_quantity": ["optical gap: G₀W₀ and the Bethe–Salpeter equation, for the lowest exciton, which may be dark or indirect"], "in_general": "The lowest singlet exciton's binding energy is taken off G₀W₀'s gap from r²SCAN, which copper can make 1 eV too low. Spin–orbit coupling, phonons and the ions' screening are left out. The result missed 45 measured optical gaps above 3 eV by 0.4 eV on average, against HSE06's 0.8. It was 0.3 eV too high in d⁰ and f⁰ oxides under 5 eV, probably partly because our basis is incomplete, and averaged 0.3 too low above 5 eV. The DFT code calculates the quasiparticle levels and solves the equation. Our own scripts extrapolate both in k-points and basis, subtract the binding from the gap, and use the Wannier–Mott formula for an exciton that is too wide.", "caveats": ["No parameter was fitted to measurement, but r²SCAN is G₀W₀'s usual start here because it came nearest to measured gaps in tests, which may have included this crystal."]}, "notes": ["Optical gap by G₀W₀ and the Bethe–Salpeter equation, in the DFT code, from r²SCAN's states on its structure from r²SCAN+rVV10. Spin–orbit coupling, phonons and the ions' screening are left out."], "values": {"optical_gap_by_G₀W₀_and_the_Bethe–Salpeter_equation_in_eV": 6.7, "energy_of_the_lowest_direct_exciton_by_G₀W₀_and_the_Bethe–Salpeter_equation_in_eV": 6.7, "excess_of_the_least_direct_gap_over_the_band_gap_by_G₀W₀_before_the_exciton_in_eV": 0, "binding_energy_of_the_exciton_that_the_optical_gap_counts_in_eV": 0.86, "band_gap_by_G₀W₀_before_the_exciton_in_eV": 7.56, "is_found_to_have_a_dark_or_weak_lowest_exciton_with_no_bright_line_within_0.4_eV_(counted_as_no_if_its_brightness_isn't_calculated)": false}, "structure": {"cell": {"a": 6.54}, "sites": [["K", "4a", 0, 0, 0], ["Br", "4b", 0.5, 0.5, 0.5]], "relaxed_in": "r²SCAN+rVV10", "starting_structure": "a measured one from the Crystallography Open Database"}, "notes_on_the_results": {"notes": ["Band gap by G₀W₀: 7.56 eV, direct, at Γ.", "On r²SCAN's bands, all moved by one shift, the equation binds the lowest singlet exciton by 0.93 eV below the least direct gap, with an electronic permittivity of 2.25 in the random-phase approximation, after numerical corrections to the 0.95 and 0.92 eV that meshes of 216 and 512 k-points give. On G₀W₀'s own levels, by a run on a coarse mesh, that becomes 0.86 eV.", "The lowest singlet (3 states alike) is bright.", "Optical gap: 6.70 eV, with a numerical error of about 0.07 eV."], "on_the_method": {"uncertainty_of_the_calculation": {"optical gap": "0.07 eV"}}}, "run_times": {"this_calculation": ["G₀W₀@r²SCAN quasiparticle energies with their ground state, 6 runs (2 atoms): from 2 s (2×2×2 k-mesh, 167 bands, 100 eV screening cutoff) to 1.8 min (2×2×2 k-mesh, 1,283 bands, 400 eV screening cutoff) on 4 vCPUs (Intel Xeon), summing to 2.5 min.", "r²SCAN+rVV10 single point with band energies (2 atoms, 5×5×5 k-mesh, bands at 7 k-points): 2 s on 4 vCPUs (Intel Xeon).", "r²SCAN single point, 2 runs (2 atoms): 1 s (5×5×5 k-mesh) and 2 s (8×8×8 k-mesh) on 4 vCPUs (Intel Xeon).", "r²SCAN single point with band energies, 4 runs (2 atoms): from 1 s (5×5×5 k-mesh, bands at 47 k-points) to 2 s (8×8×8 k-mesh, bands at 53 k-points) on 4 vCPUs (Intel Xeon), summing to 5 s.", "r²SCAN DFPT permittivity and Born charges with their ground state (2 atoms, 6×6×6 k-mesh): 3 s on 4 vCPUs (Intel Xeon).", "BSE@r²SCAN singlet and triplet excitons with their ground state and RPA screening, 5 runs (2 atoms): from 2 s (4×4×4 k-mesh, 3 valence and 2 conduction bands, 56 empty bands in the screening, 50 eV screening cutoff) to 14 s (8×8×8 k-mesh, 3 valence and 2 conduction bands, 56 empty bands in the screening, 50 eV screening cutoff) on 16 vCPUs, summing to 38 s.", "BSE@G₀W₀@r²SCAN singlet exciton with its quasiparticle energies and ground state (2 atoms, 6×6×6 k-mesh, 3 valence and 2 conduction bands, 159 empty bands in the screening, 100 eV screening cutoff): 2.0 min on 16 vCPUs (AMD EPYC).", "Together these used 52 vCPU-minutes."]}}